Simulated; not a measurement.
{"material": "amorphous SiO₂/largely crystalline HfO₂ with an oxide layer of 75% Nb and 25% Mg", "family": "dipole layers between amorphous silica and largely crystalline hafnia", "design": {"dopant": "Mg", "codopant": "Nb", "share": 75}, "added_cations_1e14_per_cm2": {"Mg": 1.81, "Nb": 5.44}, "method": "Learned potentials made this structure. NEP89 quenched the two films, and PET-MAD relaxed them, and then, with every mass set to 25 u, melted the middle of the stack at 5000 K, held it at 3200 K for 4.5 ps, cooled it to 1400 K in 9 ps and then to 100 K, and relaxed it. r²SCAN at 500 eV (PAW, Γ point, dipole correction) then relaxed it for up to 12 steps, towards 0.12 eV/Å. Atoms tagged 0 stayed where the potentials put them, and those tagged 2 moved as one body. The undoped stacks' and crystalline oxides' values were calculated beforehand in the DFT code, with the same PAW files. A threshold shift is the vacuum step of a blank, which is the same stack with a layer of HfO₂, less this stack's.", "check_against_measurements": "This method missed its check: for six elements, differences between mean shifts were 0.32 V off, where 0.25 was allowed and predicting no change gives 0.44. That supports a large change's direction, and not its size. The other quantities are unchecked. No measured shift was compared for Nb.", "limits": "There is no silicon channel, gate metal or fixed charge, and the layer was put at the interface by hand. The potentials have no explicit long-range electrostatics. PET-MAD's energies favour large dipoles more than r²SCAN's do, so it probably exaggerates differences between layers. The slab's free faces can set its gap. The melt's height is fixed by an assumed volume for each oxide, which the added thickness mostly repeats.", "note": "This is one small glass. Its step scatters from glass to glass by 0.6 to 1.2 V, depending on the layer, so only the mean of many is a prediction. A state's shares are as the DFT code divides it among the atoms, and another division would give other shares.", "zero_of_the_shifts": "The blank only adds HfO₂ to HfO₂, which should shift nothing, yet its vacuum step lies 0.26 ± 0.05 V from that of the stack with no layer, for an unknown cause. So the zero of these shifts is unsure by about that much, and those from the blank were mostly more negative than the measured ones. This layer's mean shift is negative from the blank and positive from the stack with no layer, so the calculation doesn't show which way it moves a threshold.", "threshold_shift_of_all_cells_V": {"mean": -0.23, "standard_error": 0.07, "cells": 128, "mean_from_the_stack_with_no_layer": 0.035}, "r2SCAN": {"vacuum_step_hafnia_less_silica_eV": -2.421, "slab_gap_eV": 2.457, "highest_filled_state_shares": {"Si": 0.03, "O": 0.94, "Hf": 0.0, "Mg": 0.02, "Nb": 0.0}, "lowest_empty_state_shares": {"Si": 0.0, "O": 0.31, "Hf": 0.06, "Mg": 0.0, "Nb": 0.63}, "threshold_shift_V": 0.913, "largest_force_left_eV_per_angstrom": 0.119, "dopants": {"Mg": {"effective_coordination_number": 3.48, "oxygen_bond_angstrom": 1.934, "share_of_its_oxygens_on_Si": 0.75, "share_of_its_oxygens_on_Hf": 0.25}, "Nb": {"effective_coordination_number": 4.18, "oxygen_bond_angstrom": 1.897, "share_of_its_oxygens_on_Si": 0.19, "share_of_its_oxygens_on_Hf": 0.78}}, "Si_O_Si_bridges": 41, "oxygens_on_one_Si": 14, "O_O_bonds": 0}, "structure_from_the_learned_potentials": {"cell_angstrom": [10.5, 10.5, 30.0], "elements": "Si O O O O O O Si O Si O O Si O Si Si O O O O O O O Si O Si Si Si O Si O O Si O Si O O O Si Si O O O O O O Si Si O O O O O O Si Si O O O O O Si Si O O O O Si O Si O Si O Hf Hf O Hf Hf Hf O O Hf Hf O O Hf Hf O Hf O O O O O O O Hf O Hf Hf O O O Hf O O O O O O Hf O O Hf O O O Hf O O O Hf O O O Hf O Hf O O O O O O O Hf Hf O Hf Hf O O O O O O O O Mg O O Nb O O O Nb Nb Mg O O O O O O Nb O Nb Nb O", "tags": "0001010101010001011001101010100111000001011010011110001100101100101111101222212122212212112121222111122122112211111112222221122111212121122121111111111111111111111111111", "positions_angstrom": [[4.192, 7.309, 6.617], [10.113, 2.678, 7.293], [5.676, 0.878, 5.495], [1.896, 7.212, 20.014], [7.445, 2.252, 7.0], [3.696, 3.37, 10.37], [2.158, 2.069, 6.771], [5.333, 7.884, 12.416], [2.629, 6.923, 6.389], [1.157, 2.323, 12.785], [1.363, 6.406, 8.718], [2.59, 5.813, 10.965], [7.486, 5.762, 8.951], [6.693, 7.176, 8.838], [5.198, 10.013, 6.314], [8.529, 0.275, 10.171], [8.448, 8.192, 6.75], [7.705, 5.482, 10.523], [8.763, 7.772, 11.605], [10.499, 6.681, 6.35], [5.989, 3.708, 5.627], [4.23, 1.022, 12.32], [0.835, 7.895, 10.863], [3.377, 1.341, 7.567], [2.426, 8.744, 15.181], [1.363, 6.176, 7.09], [10.276, 10.241, 14.177], [5.959, 2.256, 6.377], [6.035, 9.116, 13.239], [1.162, 3.162, 7.453], [6.44, 9.789, 7.335], [8.867, 5.443, 12.856], [1.236, 6.392, 10.326], [9.862, 10.16, 10.954], [8.837, 1.728, 7.598], [5.156, 6.067, 6.258], [8.263, 9.516, 9.153], [6.666, 4.734, 7.997], [5.213, 7.354, 9.455], [10.439, 5.139, 12.552], [4.788, 8.552, 5.711], [5.22, 2.476, 14.304], [4.889, 5.845, 10.018], [4.737, 2.256, 7.477], [7.416, 0.576, 11.222], [1.644, 3.34, 9.009], [6.424, 5.077, 6.403], [5.841, 0.161, 17.556], [8.695, 10.2, 14.659], [2.552, 2.766, 13.482], [0.175, 3.592, 12.886], [8.926, 6.031, 8.268], [8.643, 1.626, 9.205], [3.774, 10.405, 6.983], [3.842, 1.771, 13.641], [7.973, 6.366, 11.872], [4.245, 7.67, 8.214], [7.83, 5.786, 5.902], [5.157, 8.338, 10.819], [1.404, 4.589, 6.766], [0.988, 6.114, 13.375], [10.128, 8.699, 11.604], [8.938, 6.659, 6.757], [8.978, 0.225, 6.985], [0.376, 1.095, 13.531], [2.813, 1.052, 9.064], [0.091, 5.418, 10.951], [2.465, 2.376, 10.015], [1.514, 1.935, 11.247], [3.943, 4.88, 10.977], [6.452, 6.656, 12.5], [8.029, 9.513, 7.543], [0.845, 6.804, 15.997], [9.549, 1.526, 24.078], [4.301, 9.359, 22.977], [0.802, 7.92, 24.502], [6.05, 1.524, 24.079], [0.675, 2.876, 18.277], [9.549, 6.775, 24.077], [5.993, 1.496, 18.575], [2.551, 8.242, 22.685], [7.798, 9.362, 22.981], [2.55, 6.772, 24.074], [4.39, 4.292, 20.851], [0.796, 5.479, 24.444], [0.8, 4.108, 22.976], [7.84, 2.869, 18.881], [7.795, 5.482, 24.451], [2.275, 0.899, 20.475], [0.802, 9.861, 20.945], [7.801, 2.674, 24.504], [6.215, 4.131, 19.012], [6.05, 2.994, 22.689], [2.497, 10.056, 19.007], [7.801, 7.923, 24.505], [4.299, 7.92, 24.503], [7.798, 4.112, 22.979], [6.954, 0.269, 16.407], [4.804, 6.422, 17.057], [6.06, 0.305, 20.426], [7.78, 9.445, 20.786], [2.55, 2.992, 22.684], [4.298, 2.671, 24.503], [7.866, 8.13, 18.942], [7.795, 0.232, 24.453], [9.538, 0.272, 22.494], [10.362, 4.086, 16.544], [9.409, 9.547, 18.726], [0.802, 2.67, 24.502], [2.545, 0.268, 22.492], [2.586, 5.3, 20.201], [4.394, 9.449, 20.839], [8.082, 7.372, 14.498], [2.51, 0.02, 16.342], [2.459, 2.968, 19.454], [4.318, 1.495, 20.444], [7.808, 1.489, 20.38], [0.8, 9.358, 22.976], [9.548, 8.246, 22.689], [6.045, 0.271, 22.493], [0.796, 0.229, 24.446], [4.3, 4.109, 22.976], [2.546, 5.518, 22.492], [8.135, 8.564, 16.881], [1.379, 5.045, 18.377], [6.05, 6.772, 24.078], [6.044, 5.521, 22.491], [4.446, 3.054, 19.06], [0.444, 1.731, 20.049], [4.446, 6.821, 20.486], [4.3, 0.229, 24.449], [4.393, 2.929, 17.018], [6.051, 8.245, 22.69], [6.264, 9.558, 18.718], [9.537, 5.522, 22.492], [9.055, 10.4, 16.838], [9.557, 0.257, 20.339], [9.549, 2.996, 22.689], [2.55, 1.522, 24.076], [9.37, 5.429, 20.401], [4.299, 5.478, 24.448], [3.959, 5.162, 18.523], [7.631, 6.741, 20.53], [0.743, 4.66, 20.882], [4.012, 7.335, 13.187], [3.42, 6.022, 15.442], [5.78, 5.089, 15.652], [4.345, 10.495, 17.126], [5.811, 0.157, 11.939], [9.457, 4.034, 18.928], [4.514, 4.631, 12.418], [3.26, 8.387, 19.607], [3.686, 7.869, 17.915], [7.811, 4.237, 20.847], [5.671, 7.854, 15.856], [7.141, 8.681, 15.031], [0.079, 5.72, 17.259], [4.965, 5.638, 13.888], [0.334, 10.17, 15.76], [6.291, 6.726, 18.474], [9.416, 6.648, 18.633], [3.273, 0.798, 14.811], [1.593, 1.578, 17.19], [7.384, 3.013, 16.812], [5.956, 5.714, 20.234], [0.103, 8.996, 13.176], [5.803, 3.244, 15.922], [2.237, 7.084, 14.515], [9.292, 1.555, 18.033]]}, "structure_after_r2SCAN": {"cell_angstrom": [10.5, 10.5, 30.0], "elements": "Si O O O O O O Si O Si O O Si O Si Si O O O O O O O Si O Si Si Si O Si O O Si O Si O O O Si Si O O O O O O Si Si O O O O O O Si Si O O O O O Si Si O O O O Si O Si O Si O Hf Hf O Hf Hf Hf O O Hf Hf O O Hf Hf O Hf O O O O O O O Hf O Hf Hf O O O Hf O O O O O O Hf O O Hf O O O Hf O O O Hf O O O Hf O Hf O O O O O O O Hf Hf O Hf Hf O O O O O O O O Mg O O Nb O O O Nb Nb Mg O O O O O O Nb O Nb Nb O", "tags": "0001010101010001011001101010100111000001011010011110001100101100101111101222212122212212112121222111122122112211111112222221122111212121122121111111111111111111111111111", "positions_angstrom": [[4.192, 7.309, 6.617], [10.113, 2.678, 7.293], [5.676, 0.878, 5.495], [1.991, 7.11, 19.762], [7.445, 2.252, 7.0], [3.742, 3.359, 10.317], [2.158, 2.069, 6.771], [5.364, 7.939, 12.333], [2.629, 6.923, 6.389], [1.209, 2.336, 12.762], [1.363, 6.406, 8.718], [2.585, 5.728, 10.963], [7.486, 5.762, 8.951], [6.693, 7.176, 8.838], [5.198, 10.013, 6.314], [8.583, 0.269, 10.157], [8.448, 8.192, 6.75], [7.707, 5.466, 10.519], [8.829, 7.758, 11.514], [10.499, 6.681, 6.35], [5.989, 3.708, 5.627], [4.188, 1.001, 12.086], [0.907, 7.856, 10.825], [3.377, 1.341, 7.567], [2.508, 8.643, 15.074], [1.363, 6.176, 7.09], [10.358, 10.215, 14.054], [5.959, 2.256, 6.377], [6.033, 9.186, 13.145], [1.162, 3.162, 7.453], [6.44, 9.789, 7.335], [8.872, 5.43, 12.834], [1.253, 6.339, 10.309], [9.955, 10.143, 10.86], [8.837, 1.728, 7.598], [5.156, 6.067, 6.258], [8.263, 9.516, 9.153], [6.666, 4.734, 7.997], [5.213, 7.354, 9.455], [10.439, 5.112, 12.51], [4.788, 8.552, 5.711], [5.333, 2.282, 14.091], [4.889, 5.868, 10.041], [4.737, 2.256, 7.477], [7.529, 0.534, 11.281], [1.644, 3.34, 9.009], [6.424, 5.077, 6.403], [5.946, 0.082, 17.348], [8.782, 10.227, 14.514], [2.624, 2.729, 13.452], [0.208, 3.586, 12.905], [8.926, 6.031, 8.268], [8.643, 1.626, 9.205], [3.774, 10.405, 6.983], [3.888, 1.684, 13.469], [8.017, 6.379, 11.83], [4.245, 7.67, 8.214], [7.83, 5.786, 5.902], [5.181, 8.4, 10.759], [1.404, 4.589, 6.766], [1.0, 6.106, 13.282], [10.195, 8.682, 11.51], [8.938, 6.659, 6.757], [8.978, 0.225, 6.985], [0.447, 1.089, 13.479], [2.813, 1.052, 9.064], [0.082, 5.383, 10.913], [2.49, 2.38, 9.995], [1.528, 1.973, 11.224], [3.97, 4.849, 10.957], [6.489, 6.716, 12.443], [8.029, 9.513, 7.543], [0.97, 6.702, 15.857], [9.662, 1.447, 23.829], [4.414, 9.28, 22.728], [0.915, 7.841, 24.252], [6.163, 1.445, 23.829], [0.798, 2.798, 18.032], [9.662, 6.696, 23.828], [6.124, 1.416, 18.349], [2.664, 8.164, 22.435], [7.912, 9.283, 22.731], [2.663, 6.693, 23.825], [4.501, 4.213, 20.607], [0.91, 5.401, 24.194], [0.913, 4.03, 22.726], [7.956, 2.792, 18.652], [7.908, 5.403, 24.201], [2.414, 0.823, 20.223], [0.937, 9.769, 20.692], [7.914, 2.595, 24.255], [6.332, 4.049, 18.799], [6.163, 2.916, 22.44], [2.584, 9.995, 18.71], [7.914, 7.845, 24.256], [4.412, 7.842, 24.254], [7.912, 4.033, 22.729], [7.049, 0.172, 16.194], [4.919, 6.331, 16.832], [6.191, 0.23, 20.186], [7.896, 9.36, 20.558], [2.663, 2.913, 22.434], [4.411, 2.592, 24.254], [7.987, 8.034, 18.726], [7.908, 0.154, 24.204], [9.651, 0.194, 22.244], [10.501, 3.958, 16.297], [9.536, 9.445, 18.528], [0.915, 2.592, 24.253], [2.658, 0.189, 22.243], [2.684, 5.206, 19.946], [4.453, 9.387, 20.588], [8.24, 7.513, 14.258], [2.609, -0.073, 16.17], [2.59, 2.867, 19.196], [4.449, 1.421, 20.2], [7.921, 1.4, 20.151], [0.914, 9.28, 22.727], [9.662, 8.168, 22.44], [6.158, 0.193, 22.244], [0.91, 0.151, 24.196], [4.413, 4.031, 22.727], [2.66, 5.439, 22.242], [8.212, 8.5, 16.696], [1.487, 4.944, 18.155], [6.163, 6.693, 23.828], [6.157, 5.442, 22.242], [4.571, 2.971, 18.794], [0.582, 1.655, 19.835], [4.556, 6.761, 20.241], [4.413, 0.15, 24.199], [4.566, 2.845, 16.756], [6.164, 8.166, 22.44], [6.367, 9.475, 18.503], [9.651, 5.443, 22.243], [9.163, 10.32, 16.667], [9.688, 0.192, 20.094], [9.663, 2.918, 22.44], [2.663, 1.444, 23.826], [9.482, 5.342, 20.155], [4.413, 5.4, 24.198], [4.081, 5.072, 18.296], [7.732, 6.642, 20.32], [0.851, 4.546, 20.639], [4.041, 7.349, 13.06], [3.523, 5.948, 15.265], [5.914, 4.994, 15.445], [4.456, 10.44, 16.918], [5.819, 0.179, 11.763], [9.558, 3.984, 18.647], [4.558, 4.597, 12.392], [3.327, 8.322, 19.365], [3.83, 7.8, 17.705], [7.956, 4.131, 20.607], [5.781, 7.727, 15.61], [7.204, 8.722, 14.85], [0.16, 5.594, 17.036], [5.1, 5.689, 13.759], [0.423, 10.067, 15.625], [6.411, 6.637, 18.247], [9.528, 6.575, 18.434], [3.349, 0.642, 14.594], [1.704, 1.531, 16.924], [7.516, 2.895, 16.592], [6.045, 5.644, 19.993], [0.183, 8.973, 13.071], [5.965, 3.14, 15.642], [2.344, 7.02, 14.333], [9.424, 1.455, 17.874]]}, "run_times": ["melt and quench of 2 cells with the learned potential PET-MAD, 64 runs (169 atoms): 3,470 to 7,090 s each on 4 vCPUs (AMD EPYC, Intel Xeon).", "r²SCAN relaxation, 128 runs (169 atoms): 114 to 1,054 s each on 16 vCPUs (AMD EPYC, Intel Xeon).", "HSE06 single point, 4 runs (169 atoms): 475 to 845 s each on 16 vCPUs (AMD EPYC, Intel Xeon)."]}